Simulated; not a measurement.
{"formula": "SnSeS", "space_group": "P6_3mc", "property": "Mössbauer parameters", "of": {"nucleus": "119Sn"}, "method": {"name": "r²SCAN+rVV10", "program": "dft", "known_error": "In our tests its isomer shifts missed 27 measured ones by 0.12 mm/s on average, and its splittings were typically a quarter off, and too large for tin(II)."}, "notes": ["The parameters are for atoms at rest. Velocities are for the γ ray of 23.87 keV. The splitting has the sign of eQVzz, for the excited level's tabulated quadrupole moment Q of −132 mb (Stone, IAEA, INDC(NDS)-0833, 2021).", "The isomer shift is against CaSnO₃ or SnO₂, from the density at the nucleus by a straight line that is fitted to the measured shifts of 27 sites. How well it ranks similar crystals hasn't been tested.", "Spin–orbit coupling is left out, which can move the gradients at and beside Sn. In our tests it moved some heavy elements' by next to nothing, and Bi's in Bi₂Se₃ by over half.", "The remaining notes are on the crystal's structure and ground state.", "With spin–orbit coupling a gap in r²SCAN+rVV10 is usually too narrow, so it needn't be nearer the real one than the gap without."], "caution": "The crystal's structure or ground state is in some doubt; see the notes after the results.", "structure": {"cell": {"a": 3.743, "c": 12.249}, "sites": [["Sn", "2b", "1/3", "2/3", 0], ["Se", "2b", "1/3", "2/3", 0.3701], ["S", "2a", 0, 0, 0.1184]], "relaxed_in": "r²SCAN+rVV10", "starting_structure": "a calculated one from the Open Quantum Materials Database"}, "values": {"sites": {"Sn": {"isomer_shift_mm_per_s": 1.23, "quadrupole_splitting_mm_per_s": -0.05, "Vzz_1e21_V_per_m2": 0.62, "asymmetry": 0, "Vzz_axis": "along c"}}}, "ground_state": {"method": "r²SCAN+rVV10", "program": "dft", "energy_above_hull_meV_per_atom": 15, "magnetic_order": "none"}, "notes_on_the_results": {"notes": ["By Löwdin's projections, Sn's valence shell holds 1.22 s and 2.04 p electrons, of which the p orbital along the axis of Vzz holds 0.67 electrons, and the two across it 0.68 each on average. These counts move charge from anions to cations, so they compare only between sites with like neighbours, and to about 0.03 electron. In our tests an imbalance of under 0.2 electron followed the gradient poorly. In a few test crystals an s electron was worth about +3.6 mm/s of shift, and a p electron −0.4.", "The remaining notes are on the crystal's structure and ground state.", "Another structure of this formula, one from OQMD in space group Pmn2_1, lies 10 meV per atom below the crystal.", "At its size, the gap in r²SCAN+rVV10 is typically 20 to 40% too narrow, by our tests, and can be under half the real one."]}, "run_times": {"this_property": ["r²SCAN+rVV10 single point with electric field gradients (6 atoms, 300 k-points): 9 s on 4 vCPUs (AMD EPYC).", "r²SCAN+rVV10 single point (6 atoms, 300 k-points): 10 s on 4 vCPUs (AMD EPYC).", "Together these used 76 vCPU-seconds."]}}